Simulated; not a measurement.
{"defect": "a dangling bond on O, backed by three Hf", "passivant": "OH", "place": "2.0 Å into the amorphous HfO₂ from interface 1, monolayer MoS₂ under amorphous HfO₂", "stack": "amorphous HfO₂ on monolayer MoS₂", "series": ["one dangling bond's passivants (at H191, a dangling bond on O, backed by three Hf) in a stack of amorphous HfO₂ on monolayer MoS₂, by the passivant", "OH on the dangling bonds in a stack of amorphous HfO₂ on monolayer MoS₂"], "model": "The clean cell has 198 atoms and is 12.7 × 11.0 Å in the plane. It repeats 6 Å of monolayer MoS₂ and 13 Å of amorphous HfO₂, with no vacuum. The periodic stack alternates unstrained monolayer MoS₂ with amorphous HfO₂, whose outermost O atoms are 11 Å apart, across van der Waals gaps. One S atom has a weak bond of 2.9 Å to an exposed Hf. The oxide's faces have 2.9 hydroxyl groups per nm². The oxide was melted and quenched alone, between flat walls, on the learned potential NEP89, and then annealed on the learned potential PET-MAD, while a restraint kept the film from polarising along the normal. This one was chosen from 8 that r²SCAN+rVV10 relaxed, by their energies, gaps, built-in fields and odd coordinations. r²SCAN+rVV10 aged it by keeping whichever of 252 local disturbances lowered it without ordering the glass further, and relaxed its atoms and its period. It is one model of many possible local structures.", "method": "Plane-wave PAW DFT in our DFT code, with waves that fade out about a cutoff of 510 eV and end at 561, the one k-point (¼, ¼, ¼) and 0.01 eV of Gaussian smearing. The meta-GGA r²SCAN and the screened hybrid HSE06 each relaxed all the atoms, at a fixed lattice. In this stack r²SCAN has rVV10 and HSE06 has D3(BJ), and the others have no dispersion. In the model that corrects for periodic images, the sheet has its bulk crystal's permittivities over one layer's spacing, and a further 0.6 Å of vacuum, with smoothed edges, parts it from the insulator on each side. That width was fitted to the far atoms' potentials in 58 charged states of such stacks with glasses, and in five with h-BN. The learned potential PET-MAD, which knows no charge, relaxed 10 starts of the bare defect and 52 with the passivant, and proposed their forms. Rough neutral single points, and then the relaxed states' orbitals, suggested which charges could be stable with the Fermi level between about -0.8 and 3.7 eV on HSE06's scale below. No charge past ±4 was tried, nor past ±2 in a cell that differs from the clean one only by an O atom or an added H. r²SCAN relaxed the likeliest forms, and any that were built by rule, with the charge +3, +2, +1, 0 or −1 when bare and 0 with the passivant. In each charge that the passivated one held, it also relaxed any new form among the lowest two that another learned potential found from those forms and 32 or more distortions. For the passivated defect that search had two rounds, whose starts and forms are counted together, repeats included. The second had more and other distortions, and handed up to twice as many forms to r²SCAN. HSE06 relaxed the lowest of them, and further starts. Each charge's lowest state was then solved again with a free spin and a search for lower electronic states. A charge counts only if it stays at the defect, and its periodic images are removed by this study's own solution of Komsa and Pasquarello's model for layered dielectrics. The single points are only of the charges that HSE06 holds. So small a cell can't show a shallow level. A layer's band edges are calculated apart, in the same functional on a k-mesh, and lined up by the potential at its inner atoms. They are the bulk material's, and lack a thin layer's confinement, though a monolayer's are those of the lone sheet. A crystal's have r²SCAN's shift from spin–orbit coupling, which nothing else has, and a glass's lie in the tails of its bands. No energy has vibrations or temperature.", "known_errors": "Against 10 measured activation energies of H₂'s reaction with dangling bonds and of the H's loss, with zero-point terms, HSE06 was 0.35 eV off on average (16% of their size). That missed our marks, but beat predicting no change between like cases. The others' mean misses were: HISS 0.36 eV (17%), r²SCAN 0.39 eV (18%). At the Si and Ge of a channel, its barriers counted from H₂ in the gas were on average 0.33 eV too low (21%), and its energies to free an H atom 0.48 eV too high (18%). Some of the measured barriers count from H₂ dissolved in the oxide, which could move that first error by 0.1 eV (6%) either way. Those are all in Si, SiGe, SiC or SiO₂, and no other material's, passivant's or step's energy was checked. r²SCAN's anharmonic X–H stretches were on average 2.6% from 12 measured ones, some of them on free surfaces. That failed our check, as it did no better between like cases than predicting no change. Against 10 measured levels of dangling bonds at Si and SiC under SiO₂, HSE06 was 0.58 eV off on average (28% of the gap). That failed our check, as it did no better between like cases than predicting no change. On Si its +1/0 levels were on average 0.31 eV too low (28%), and its 0/−1 levels 0.13 eV too high (12%). On SiC those of a C adatom over a second-layer C, which may not be the measured centre, were 2.01 eV too high (62%). Against 46 measured levels of main-group defects in bulk crystals, placed in the middle of such stacks' channels, HSE06 gave a value for 43, and was 0.13 eV off on average (7% of the gap). That missed our marks, but beat predicting no change between like cases. Against 24 measured levels of transition metals placed likewise, HSE06 was 0.18 eV off on average (13% of the gap). That passed our check. Against 9 measured levels in insulators, which are less surely assigned, HSE06 gave a value for 7, and was 0.54 eV off on average (8% of the insulator's calculated gap), mostly too low. That missed our marks, but beat predicting no change between like cases. Against 36 measured valence offsets at insulators, HSE06 was 0.73 eV off on average (36% of their size), mostly too low. That missed our marks, but beat predicting no change between like cases. HSE06's isotropic hyperfine couplings were a median of 22% from 9 measured ones. That missed our marks, but beat predicting no change between like cases. A 4×4 k-mesh moved r²SCAN's formation energies of seven defects by up to 0.03 eV (about 1%) in a stack on Si that is 12 Å wide, and a Si vacancy's by 0.18 eV (about 5%) in one of 11 Å. The search for forms had one round unless the method says two, and it can miss a lower one, above all in a glass. After one round, a harder search put some charge over 0.1 eV lower in r²SCAN in 18 of 70 random defects, by 0.55 eV on average (19% of those formation energies) and up to 1.3. After two, a third round did so in 8 of 50 others, by 0.47 eV on average (23% of those formation energies) and up to 1.0. A state with fewer than two unpaired electrons had our DFT code's light search for lower electronic states, and its standard one lowered none of 180 such states. In 139 defects, VASP's r²SCAN levels on the same structures differed by 0.02 eV on average (0.8% of the first layer's HSE06 gap). In 73 cases drawn at random, a wider search from another seed found a passivated form over 0.1 eV lower in r²SCAN for 21, by up to 3.44 eV (74% of its binding energy). In 69 cases, VASP's r²SCAN binding energy on the same structures differed by 0.03 eV on average (0.5%).", "notes": ["The stack was built round an H atom at this site, so a larger passivant may have less room than one that was there as the insulator grew.", "In each charge the search preferred forms in which the passivant stays as a cap on that atom. One with other bonds can be lower.", "In HSE06 the passivant isn't only a cap, as it also bonds to other atoms: in charge 0, Hf53. Such a charge's energies aren't those of one bond.", "Bare: The defect may have further levels in its own layer's wider gap, since a charge whose orbital lies in the bands of monolayer MoS₂ can't be kept on it here.", "Bare: A level within about 1 eV of an edge of amorphous HfO₂ may be that of a carrier which the glass traps by itself, beside the defect.", "With the passivant: No other charge was run, as no form had an orbital at the defect that could take one in that range. This cell can't show a shallow level.", "With the passivant: The defect may have further levels in its own layer's wider gap, since a charge whose orbital lies in the bands of monolayer MoS₂ can't be kept on it here."], "conventions": "Edges, levels and orbitals count from each functional's own valence edge of monolayer MoS₂, where that layer comes nearest to the bare defect. A built-in field makes that edge vary with depth, which moves any energy that changes the charge. A binding energy is what it takes to remove the passivant, and a reaction energy is negative where passivation gives energy off. An energy at an edge or at mid-gap has the Fermi level there in monolayer MoS₂, and each defect in its lowest held charge. Atoms keep their numbers in the clean stack, added ones follow those, and z runs across the layers. Each near atom is at its periodic image nearest the defect, so a bond may cross the cell's edge. An IAO charge is an atom's charge in our DFT code's intrinsic atomic orbitals.", "band_edges_eV": {"HSE06": {"monolayer MoS₂": {"valence": 0.0, "conduction": 2.12}, "amorphous HfO₂": {"valence": -0.83, "conduction": 4.72}}, "HISS": {"monolayer MoS₂": {"valence": 0.0, "conduction": 2.14}, "amorphous HfO₂": {"valence": -1.27, "conduction": 5.09}}, "TASK": {"monolayer MoS₂": {"valence": 0.0, "conduction": 1.76}, "amorphous HfO₂": {"valence": -0.37, "conduction": 4.95}}, "r²SCAN": {"monolayer MoS₂": {"valence": 0.0, "conduction": 1.73}, "amorphous HfO₂": {"valence": -0.43, "conduction": 3.99}}}, "binding_energy_eV": {"against a free OH radical": {"at mid-gap": {"HSE06": 1.51, "HISS": 1.26, "r²SCAN": 1.29}, "at the conduction edge": {"HSE06": 0.45, "HISS": 0.19, "r²SCAN": 0.43}}}, "reaction_energy_at_mid-gap_eV": {"exchanging atoms with O₂ molecules and H₂ molecules": {"HSE06": -1.12, "HISS": -1.03, "r²SCAN": -0.84}, "from H₂O, giving off 1/2 H₂": {"HSE06": 1.5, "HISS": 1.73, "r²SCAN": 1.65}}, "effect on the gap of monolayer MoS₂": {"bare, it has a deep level in the gap; with the passivant, it is neutral across the gap": ["HSE06", "HISS", "r²SCAN"]}, "lowest_held_charges_as_the_Fermi_level_rises_through_that_gap": {"passivated": {"HSE06": ["0"], "HISS": ["0"], "r²SCAN": ["0"]}}, "charge_transition_levels_eV": {"passivated": "No deep level was found."}, "agreement_of_the_functionals": {"spread_of_the_binding_energy_at_mid-gap": "0.25 eV, or 17% of HSE06's binding energy", "all_give_the_reaction_with_the_elements_one_sign": true, "all_give_one_effect_on_the_gap": true}, "bare_at_mid-gap_in_HSE06": [{"charge": "−1", "net_spin_moment_mu_B": 0, "atoms": [{"atom": "O155", "bonds_angstrom": {"Hf70": 2.154, "Hf59": 2.154, "Hf53": 2.31}, "bond_angles_degrees": [102.1, 113.3, 134.9], "iao_charge": -0.88, "iao_charge_in_the_clean_stack": -0.85}], "largest_move_of_a_host_atom_angstrom": {"within 5 Å": 0.29, "beyond": 0.15}, "included_correction_for_periodic_images_eV": 0.06}], "passivated_in_HSE06": [{"charge": "0", "net_spin_moment_mu_B": 0, "atoms": [{"atom": "O199", "bonds_angstrom": {"H200": 1.005, "O155": 1.431, "Hf53": 2.216}, "bond_angles_degrees": [100.1, 105.5, 119.1], "iao_charge": -0.36}, {"atom": "H200", "bonds_angstrom": {"O199": 1.005}, "iao_charge": 0.38}, {"atom": "O155", "bonds_angstrom": {"O199": 1.431, "Hf70": 2.26, "Hf59": 2.313}, "bond_angles_degrees": [111.6, 121.3, 121.7], "iao_charge": -0.46, "iao_charge_in_the_clean_stack": -0.85}, {"atom": "Hf53", "bonds_angstrom": {"O183": 1.968, "O110": 1.978, "O124": 2.041, "O120": 2.173, "O199": 2.216, "O157": 2.307}, "iao_charge": 1.57, "iao_charge_in_the_clean_stack": 1.6}], "new_bonds_angstrom": {"Hf53–O199": 2.22, "O155–O199": 1.43, "O199–H200": 1.0}, "broken_bonds_angstrom": {"Hf53–O155": 3.17}, "largest_move_of_a_host_atom_angstrom": {"within 5 Å": 0.46, "beyond": 0.16}, "included_correction_for_periodic_images_eV": 0.0, "near_atoms_angstrom": {"O199": [-0.48, 0.2, -0.13], "H200": [-0.32, -0.79, -0.25], "O155": [0.8, 0.59, 0.38], "O137": [0.53, -2.17, -0.17], "Hf70": [2.34, -1.04, 0.1], "Hf53": [-2.26, 0.37, 1.17], "O157": [-1.16, -1.56, 1.79], "H192": [0.44, -2.8, -0.9], "O120": [-1.1, 2.0, 2.01], "Hf59": [1.0, 2.16, 2.07], "S18": [-0.92, -0.83, -2.93], "O126": [1.95, -1.57, 1.98], "S33": [0.67, 1.93, -2.9], "O180": [-0.06, 0.39, 3.6], "O128": [3.61, 0.36, -0.18], "Hf60": [0.5, -3.12, 1.91], "O183": [-3.36, 1.7, 0.24], "O99": [2.44, 2.77, 0.86], "O124": [-3.52, -1.19, 0.77], "H194": [-2.28, 3.21, -0.08], "O132": [2.5, 0.96, 3.07], "O110": [-2.72, 0.3, 3.1]}}], "hydrogen's_vibrations_in_r²SCAN": {"charge": "0", "stretches_with_only_that_bond's_atoms_moving_per_cm": [{"bond": "O199–H200", "length_angstrom": 1.013, "with_H": {"harmonic": 2842, "anharmonic_fundamental": 2389}, "with_D": {"harmonic": 2069, "anharmonic_fundamental": 1839}}]}, "higher_forms_with_the_passivant": {"charge 0": {"HSE06": [{"eV_higher": 0.14, "net_spin_moment_mu_B": 0, "new_bonds_angstrom": {"Hf70–O199": 2.34, "O155–O199": 1.44, "O199–H200": 1.01}}], "r²SCAN": [{"eV_higher": 0.06, "net_spin_moment_mu_B": 0, "new_bonds_angstrom": {"Hf53–O199": 2.24, "Hf58–O159": 2.49, "O155–O199": 1.45, "O199–H200": 0.98}, "broken_bonds_angstrom": {"Hf53–O155": 3.14}}, {"eV_higher": 0.11, "net_spin_moment_mu_B": 0, "new_bonds_angstrom": {"Hf70–O199": 2.35, "O155–O199": 1.48, "O199–H200": 1.02}}]}}, "run_times": ["r²SCAN relaxation in our DFT code, 8 runs (197 to 198 atoms): 98 to 1,019 s each on 16 vCPUs (AMD EPYC).", "search of the defect's forms with the learned potential PET-MAD, 3 runs (197 to 199 atoms): 122 to 301 s each on 16 vCPUs (AMD EPYC, Intel Xeon).", "r²SCAN single point with a search for lower states in our DFT code, 3 runs (197 to 198 atoms): 278 to 454 s each on 16 vCPUs (AMD EPYC).", "r²SCAN rough single points on the proposed forms in our DFT code, 5 runs (197 to 199 atoms): 59 to 208 s each on 16 vCPUs (AMD EPYC, AMD EPYC 9755, Intel Xeon Platinum 8124M).", "HSE06 relaxation in our DFT code (198 atoms): 648 s on 16 vCPUs (AMD EPYC).", "HSE06 single point with a search for lower states in our DFT code, 3 runs (197 to 198 atoms): 53 to 58 s each on one H200.", "HSE06 relaxation in our DFT code, 2 runs (197 atoms): 32 to 43 s each on one H200.", "HSE06 relaxation in our DFT code, 3 runs (197 to 199 atoms): 23 to 34 s each on one H100.", "HISS single point with a search for lower states in our DFT code, 2 runs (197 atoms): 81 to 85 s each on one H200.", "HISS single point with a search for lower states in our DFT code, 2 runs (198 to 199 atoms): 91 to 92 s each on one H100.", "TASK single point with a search for lower states in our DFT code, 3 runs (197 to 198 atoms): 251 to 605 s each on 16 vCPUs (AMD EPYC).", "r²SCAN relaxation in our DFT code, 8 runs (198 to 199 atoms): 15 to 27 s each on one H100.", "relaxations with a learned potential, and not DFT, 2 runs (199 atoms): 9 to 18 s each on one shared H100.", "r²SCAN single point with a search for lower states in our DFT code (199 atoms): 26 s on one H100.", "HSE06 single point with a search for lower states in our DFT code (199 atoms): 62 s on one H100.", "r²SCAN displacements of hydrogen in our DFT code (199 atoms): 465 s on 16 vCPUs (Intel Xeon 6975P-C)."]}